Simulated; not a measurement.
{"formula": "C36H30I2P2Pd", "space_group": "P-1", "property": "band gap", "method": {"name": "HSE06, without phonons or spin–orbit coupling, but for the values that name the coupling", "program": "dft", "known_error": ""}, "notes": ["The change that spin–orbit coupling makes to the gap is from HSE06 made self-consistent with it.", "Coordinates of k are in the reciprocal axes of the conventional cell."], "structure": {"cell": {"a": 9.355, "b": 9.204, "c": 10.74, "alpha": 70.92, "beta": 87.11, "gamma": 66.23}, "sites": [["Pd", "1a", 0, 0, 0], ["C", "2i", 0.0452, 0.4908, 0.1644], ["C", "2i", 0.0817, 0.8102, 0.3424], ["C", "2i", 0.1112, 0.9516, 0.3275], ["C", "2i", 0.1126, 0.5749, 0.2123], ["C", "2i", 0.1226, 0.6806, 0.4653], ["C", "2i", 0.137, 0.334, 0.1544], ["C", "2i", 0.1792, 0.9648, 0.433], ["C", "2i", 0.1949, 0.2011, 0.766], ["C", "2i", 0.1892, 0.6947, 0.571], ["C", "2i", 0.2172, 0.8372, 0.5548], ["C", "2i", 0.2476, 0.2269, 0.64], ["C", "2i", 0.2734, 0.4967, 0.2527], ["C", "2i", 0.2907, 0.1797, 0.872], ["C", "2i", 0.2968, 0.2569, 0.1944], ["C", "2i", 0.364, 0.3383, 0.245], ["C", "2i", 0.3932, 0.234, 0.6206], ["C", "2i", 0.4339, 0.1916, 0.8519], ["C", "2i", 0.4849, 0.2192, 0.7257], ["P", "2i", -0.0006, 0.794, 0.2007], ["H", "2i", 0.0789, 0.4525, 0.8676], ["H", "2i", 0.0802, 0.0514, 0.2326], ["H", "2i", 0.0809, 0.2743, 0.114], ["H", "2i", 0.1045, 0.5676, 0.478], ["H", "2i", 0.176, 0.241, 0.5569], ["H", "2i", 0.2016, 0.0755, 0.4192], ["H", "2i", 0.2192, 0.5946, 0.6662], ["H", "2i", 0.2529, 0.1529, 0.971], ["H", "2i", 0.2654, 0.8498, 0.6384], ["H", "2i", 0.3288, 0.5603, 0.2887], ["H", "2i", 0.3691, 0.1342, 0.187], ["H", "2i", 0.4341, 0.2526, 0.5227], ["H", "2i", 0.4024, 0.7739, 0.2903], ["H", "2i", 0.4886, 0.2798, 0.2755], ["H", "2i", 0.5058, 0.1788, 0.9342], ["I", "2i", 0.2403, 0.7795, 0.9297]], "relaxed_in": "r²SCAN+rVV10", "starting_structure": "a measured one from the Crystallography Open Database"}, "values": {"band_gap_eV": 2.9, "gap_type": "indirect, but nearly direct", "valence_top_at": "zone-boundary point k = (0.5, 0, −0.5)", "conduction_bottom_at": "Γ", "least_direct_gap_eV": 2.93, "least_direct_gap_at": "Γ", "band_gap_with_spin_orbit_eV": 2.71, "gap_type_with_spin_orbit": "indirect", "least_direct_gap_with_spin_orbit_eV": 2.74}, "ground_state": {"method": "r²SCAN+rVV10", "program": "dft", "energy_above_hull_meV_per_atom": 164, "band_gap_eV": 2.13, "band_gap_with_spin_orbit_eV": 1.94, "magnetic_order": "none"}, "run_times": {"this_property": ["HSE06 single point with band energies, 2 runs (71 atoms): 45 s (8 k-points, bands at 1 k-point) and 69 s (12 k-points, bands at 6 k-points) on 32 vCPUs (Intel Xeon).", "HSE06+SOC single point with band energies (71 atoms, 8 k-points, bands at 1 k-point): 4.9 min on 32 vCPUs (Intel Xeon).", "Together these used 3.6 vCPU-hours."]}}